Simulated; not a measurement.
{"series": "Adatoms at an A step (with a square microfacet) of Zr(0001)", "what_changes": "the adatom", "about": "These values are gathered from the members' own records, and the series may have further members that aren't given here. A pair of members is compared in the methods that have both. The methods disagree on it if two put it in opposite orders, each by more than any stated margin, and it's otherwise too close to tell if one is within that margin. Signs are counted likewise. A percentage is null where the mean size is within the margin. Agreement between methods doesn't show that they're right.", "quantities": [{"quantity": "barrier for hopping along the step's foot, in eV", "methods_and_checks": ["Plane-wave PAW in the DFT code. Sites and paths were searched on a learned potential that was corrected to each member's first method, and were converged in every semilocal one, while any hybrid's values are single points. The steps lie only four to six rows apart, and wider terraces weren't tried. That, the slab's thinness and its k-mesh can each move a small value by a large part of itself. A barrier for hopping is the highest saddle on the lowest route that was found from the adatom's lowest site to a copy of it, less that site's energy. Against 5 measured barriers along steps, r²SCAN+rVV10's median error is 35% (0.27 eV), and against 10 measured Ehrlich–Schwoebel barriers it is 0.15 eV (120% of their mean size), with 0.68 eV the worst. PBEsol's are 39% and 136%, and RPBE's 30% and 98%. Always guessing the median measured value would err by 18% and 0.05 eV (44%), so both miss our marks. It was noticed afterwards that one measured descent probably counts from a trap at the step's brink. Counted so, r²SCAN+rVV10's median error falls to 0.10 eV (85%), which still misses. Real steps have kinks, at which descent can be easier."], "members": [{"member": "Mg", "note": "Its own record lists a doubt."}, {"member": "Al", "note": "Its own record lists a doubt."}, {"member": "Ti", "note": "Its own record lists a doubt."}, {"member": "Cr", "note": "Its own record lists a doubt."}, {"member": "Fe", "note": "Its own record lists a doubt, and the adatom is only metastable on the surface."}, {"member": "Co", "note": "Its own record lists a doubt."}, {"member": "Ni", "note": "Its own record lists a doubt."}, {"member": "Cu", "note": "Its own record lists a doubt."}, {"member": "Zn", "note": "Its own record lists a doubt."}, {"member": "Nb", "note": "Its own record lists a doubt, and the adatom is only metastable on the surface."}, {"member": "Mo", "note": "Its own record lists a doubt."}, {"member": "Rh", "note": "Its own record lists a doubt."}, {"member": "Pd", "note": "Its own record lists a doubt."}, {"member": "Ag", "note": "Its own record lists a doubt."}, {"member": "In", "note": "Its own record lists a doubt."}, {"member": "Sn", "note": "Its own record lists a doubt."}, {"member": "Sb", "note": "Its own record lists a doubt."}, {"member": "Ir", "note": "Its own record lists a doubt."}, {"member": "Pt", "note": "Its own record lists a doubt."}, {"member": "Au", "note": "Its own record lists a doubt."}, {"member": "Bi", "note": "Its own record lists a doubt."}], "agreement": {"margin": 0.02, "all methods": {"on_each_member's_sign": {"agree": 21, "disagree": 0}, "on_each_pair's_order": {"agree": 172, "disagree": 10, "too_close_to_tell": 28}}}}, {"quantity": "Ehrlich–Schwoebel barrier, by a hop, in eV"}, {"quantity": "Ehrlich–Schwoebel barrier, by exchange, in eV"}, {"quantity": "energy at the step's foot, from the terrace, in eV", "methods_and_checks": ["Plane-wave PAW in the DFT code. Sites and paths were searched on a learned potential that was corrected to each member's first method, and were converged in every semilocal one, while any hybrid's values are single points. The steps lie only four to six rows apart, and wider terraces weren't tried. That, the slab's thinness and its k-mesh can each move a small value by a large part of itself. It is negative where the step's foot binds the adatom more strongly than the terrace does. It wasn't checked against measurements."], "members": [{"member": "Mg", "note": "Its own record lists a doubt."}, {"member": "Al", "note": "Its own record lists a doubt."}, {"member": "Fe", "note": "Its own record lists a doubt, and the adatom is only metastable on the surface."}, {"member": "Co", "note": "Its own record lists a doubt."}, {"member": "Cu", "note": "Its own record lists a doubt."}, {"member": "Zn", "note": "Its own record lists a doubt."}, {"member": "Rh", "note": "Its own record lists a doubt."}, {"member": "Pd", "note": "Its own record lists a doubt."}, {"member": "Ag", "note": "Its own record lists a doubt."}, {"member": "In", "note": "Its own record lists a doubt."}, {"member": "Sn", "note": "Its own record lists a doubt."}, {"member": "Sb", "note": "Its own record lists a doubt."}, {"member": "W", "note": "Its own record lists a doubt, and the adatom is only metastable on the surface."}, {"member": "Ir", "note": "Its own record lists a doubt."}, {"member": "Pt", "note": "Its own record lists a doubt."}, {"member": "Au", "note": "Its own record lists a doubt."}, {"member": "Bi", "note": "Its own record lists a doubt."}]}, {"quantity": "adsorption energy at the step's foot, in eV", "methods_and_checks": ["Plane-wave PAW in the DFT code. Sites and paths were searched on a learned potential that was corrected to each member's first method, and were converged in every semilocal one, while any hybrid's values are single points. The steps lie only four to six rows apart, and wider terraces weren't tried. That, the slab's thinness and its k-mesh can each move a small value by a large part of itself. An adsorption energy is from the clean slab and the free atom, and is negative where the atom binds. Against 26 measured adsorption energies of metal atoms, nearly all on metals, r²SCAN+rVV10's median error is 26% (0.53 eV; always guessing the measured median gives 15%), and it binds too strongly in 21. That misses our mark of 10%."], "members": [{"member": "Mg", "note": "Its own record lists a doubt."}, {"member": "Al", "note": "Its own record lists a doubt."}, {"member": "Ti", "note": "Its own record lists a doubt."}, {"member": "Cr", "note": "Its own record lists a doubt."}, {"member": "Fe", "note": "Its own record lists a doubt, and the adatom is only metastable on the surface."}, {"member": "Co", "note": "Its own record lists a doubt."}, {"member": "Ni", "note": "Its own record lists a doubt."}, {"member": "Cu", "note": "Its own record lists a doubt."}, {"member": "Zn", "note": "Its own record lists a doubt."}, {"member": "Nb", "note": "Its own record lists a doubt, and the adatom is only metastable on the surface."}, {"member": "Mo", "note": "Its own record lists a doubt."}, {"member": "Rh", "note": "Its own record lists a doubt."}, {"member": "Pd", "note": "Its own record lists a doubt."}, {"member": "Ag", "note": "Its own record lists a doubt."}, {"member": "In", "note": "Its own record lists a doubt."}, {"member": "Sn", "note": "Its own record lists a doubt."}, {"member": "Sb", "note": "Its own record lists a doubt."}, {"member": "Ta", "note": "Its own record lists a doubt, and the adatom is only metastable on the surface."}, {"member": "W", "note": "Its own record lists a doubt, and the adatom is only metastable on the surface."}, {"member": "Ir", "note": "Its own record lists a doubt."}, {"member": "Pt", "note": "Its own record lists a doubt."}, {"member": "Au", "note": "Its own record lists a doubt."}, {"member": "Bi", "note": "Its own record lists a doubt."}], "agreement": {"margin": 0.02, "all methods": {"on_each_member's_sign": {"agree": 23, "disagree": 0}, "on_each_pair's_order": {"agree": 228, "disagree": 20, "too_close_to_tell": 5}}}}]}